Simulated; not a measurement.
{"film": "Mo", "face": "Mo(110)", "precursor": "Mo(CH2CHCHCH2)3", "co_reactants": ["O3", "H2"], "about": "A calculated cycle of thermal atomic layer deposition (ALD), in growth on one face of the film itself, so it says nothing of nucleation on another material. Its values are calculated, and use a measurement only where they say so. The precursor and the process may never have been tried, and volatility wasn't calculated. * marks an adsorbed species, (g) a gas and (s) a solid. Formulas show which atoms are joined, and no multiple bonds.", "caveat": "In rev-vdW-DF2's tests of this slab with Cl, CO and an adatom, a finer k-mesh than the energies' moved an energy of adsorption by up to 0.03 eV (1.5%), a wider cell (where the site was the same) by 0.02 eV (0.8%), and more held layers by 0.02 eV (0.9%), where the percentages are of those energies' mean size.", "series": ["Thermal ALD on Mo(110) with O3 and then H2, in which the metal's precursor changes", "Thermal ALD on Mo(110) from Mo(CH2CHCHCH2)3, in which the co-reactant changes", "Thermal ALD from Mo(CH2CHCHCH2)3 and O3 and then H2, in which the film or its face changes"], "conditions": "Mo(CH2CHCHCH2)3 at 10 Pa for 2 s, then O3 at 100 Pa for 10 s, then H2 at 100 Pa for 10 s, each followed by 5 s in vacuum.", "method": {"slab": "The slab was cut from the crystal at rev-vdW-DF2's lattice (a = 3.149 Å), and is 6.7 Å thick, with its lowest 50% of atoms held.", "dft": "Plane-wave PAW DFT in our DFT code. Each adsorbed fragment and each step was calculated alone on a slab about 11 to 14 Å wide. Learned potentials proposed poses and paths, and rev-vdW-DF2 gave the structures and the adsorbates' harmonic vibrations. r²SCAN+rVV10, optB88-vdW and RPBE are single points on those. optB88-vdW is close kin to rev-vdW-DF2, so their agreement shows little. RPBE has no dispersion, and can leave a molecule unbound on those structures, which acts as a false barrier to its landing, so its kinetics means little for bulky precursors.", "network": "The steps were listed by rule: the loss of each ligand, the scissions of small fragments, chosen transfers of H and of ligands, and the ways to volatile products. A step outside that list may be faster. A metal complex or silane that any of our cycles doses is taken only in the pose in which it lands, even where a step makes it on the face. Some have a form that is lower by 0.2 to about 2 eV, so such a step can be far too slow. A larger ligand breaks down only by the one or two routes that a rough search with the learned potential PET-MAD found easiest, and takes H in one order. That choice matters: for one Ru precursor, adding other cycles' carbon fragments cut the growth 7 to 600 times, and the precursor's own deposition thousands of times.", "rates": "Harmonic transition-state theory, on the adsorbates' own modes less a saddle's lowest, with those under 50 cm⁻¹ raised to that, and ideal gases with their full entropy. There's no tunnelling, and equivalent paths count once. Diffusion and a molecule's landing in its adsorbed state are assumed to have no barrier. An atom joins or leaves a solid, with no barrier, as a bare adatom. On a flat face a lone one usually lies well above the solid, so the last ligand may leave more easily at a real step or island. A metal atom can also do so with one of the face's O, as at a kink, and in a further run with one halogen. Either can give etching, which may or may not be real. Where DFT's layers of a compound film's own elements, or of Al or Zn, gather into islands, atoms also pass straight between those and the solids, which can speed etching as well as growth, though a step's values are a lone adatom's. Other atoms first have to leave theirs.", "simulation": "Our own mean-field rate equations, with 15 sites a nm² and nothing fitted to measurements, ran from the clean face for up to 100 cycles. Residues can go on building up for thousands, so even a growth that isn't marked as still changing may later fall, or stop. By-products never return, one with a metal, Si or B but no C or H leaves no faster than its vapour pressure in that functional allows (where it isn't also a reactant, and the calculated solids and 100 Pa of O2 can make it up; RPBE's is often many powers of ten above the others', and can give false etching), and the face keeps its structure. In a cycle, residues stay on top and block the face, and a solid that their chemical potentials favour is only noted. The precursor was also run by itself, on the steps that all its cycles on this face share, and once more with its metal's carbides, nitrides, oxides and phosphides free to grow and one atomic layer of the film within reach. Any carbon of its own can also become graphite, with no barrier, in a third such run, and in no other. In those three its own O, and its N except on a nitride, are crowded as its other fragments are. No other solid has a surface of its own, so the model can miss the growth of an oxide that ends a real window. The cycles ended sooner only where they repeated exactly, or were very slow to integrate. Any others are marked as still changing if their deposit varied by over 5% plus 0.005 atoms a nm² in the last 30, unless they swing. A swing's mean can depend on the time steps. Bare foreign adatoms that are under 1e-20 a site name no solid, unless the face also holds islands of them, or bare carbon chains.", "crowding": "A fragment's binding weakens as in DFT's layers of it, or of one with the same two or more atoms other than H, and steeply beyond the densest, which a small cell can make too sharp for a large ligand. Any other, and NH3, is raised by the layer's spreading pressure times its van der Waals footprint, and if it's volatile by at most its binding. Any attraction in DFT's layers is left out, unless single atoms gather into islands. A gas with a calculated vapour pressure counts as volatile above 1e-4 Pa, a sharp switch that can itself start or stop the growth. Only this cycle's own layers lend their curves, so another cycle on this face may crowd the same fragment differently. A molecule that may lie on top of the layer takes almost no room, so one that evaporates slowly can pile up past a layer. A metal complex's saddle is raised as its reactants are, and any other by the mean of its two sides. There are no hydrogen bonds between unlike species, so NH3 and H2O are hindered too much. In 5678 of our rev-vdW-DF2 calculations of a fragment or a saddle in a layer of another, made after this rule was chosen, the mean rise was 0.52 eV, and 0.80 eV by this rule, whose mean error was 0.50 eV (77% of the rises' mean size). 40% of those layers were of O, CO, Cl or F, and 75% on pure metals. A full layer can jam, since a step's products need their whole size in it, which can give a false lack of growth. Growth can be very sensitive to those sizes: making one residue 7% smaller cut one cycle's a hundredfold, and giving fragments that differ only in H their own sizes, in place of one, moved some onsets by over 200 K, in several functionals alike. The model also assumes that H crowds only H, that bare metal atoms crowd only each other, that a co-reactant's own O, N, halogen, Si, B, Al or Zn species crowd only each other (but for O beside a halide or oxide precursor), and that all the rest crowd each other. In DFT's layers those groups do crowd each other. The assumption stands in for a real layer's defects and for reactions on top of it, so the groups' amounts can add up to more than a real face holds. One further run has a single group. Where a layer was calculated in two cells, and its lone fragment binds more strongly in the wider one than in the narrower, that gain is left out, as is any smaller repulsion."}, "checks_against_measurements": ["This model missed our pass mark against published processes (70% of each outcome right, and temperatures within 50 K, better than guessing their median and 75% in order). So did an earlier version, whose cases guided its changes. It ran at its own doses, on flat faces, and is fitted to no case, but wasn't built blind to any. Growth counted, self-limited or not, at any temperature that the paper tried, unless one foreign solid stayed favoured. The figures are rev-vdW-DF2's. Its new cases are too few for a pass. Of 6 processes that grew the metal, it grew it in 3, but all of those are just old cases with one more dose. In 6 that grew an oxide or a nitride, it grew no metal, but nothing else either. For 7 precursors, its temperatures of decomposition were a mean 219 K from the published ones (42% of the absolute temperature; +162 K with its sign), or 120 K (23%; +40 K) if their carbon can become graphite, against 85 K for guessing their median. Many of the published ones are only upper bounds, and one is disputed. On the old cases, which are no test of the changes, it grew the metal in 19 of the 24 that did (RPBE in 4, and rev-vdW-DF2 in 2 if every adsorbate crowds every other), and wrongly in 3 of the 11 that didn't. It was off by 78 K (16%; +58 K) in 18 lowest reported temperatures of growth, against 47 K for guessing, and by 267 K (50%; +255 K) in 8 of decomposition, or 126 K (24%; +37 K) with graphite, against 86 K. Temperatures outside 50 to 650 °C count as those ends, and without graphite 9 of the 15 precursors didn't decompose below 650 °C. Most of the processes that grew the metal burn the ligands of Ru, Rh or Ir, and none confirms the model's growth from a chloride, or of a silicide or an aluminide.", "Against the tabulated enthalpies of 26 whole reactions of 12 precursors (halides, carbonyls and RuO₄), for each molecule of precursor, the mean absolute error was 1.57 eV (47% of the mean size) in rev-vdW-DF2, 1.59 (47%) in r²SCAN+rVV10, 1.94 (57%) in optB88-vdW and 1.76 (52%) in RPBE. Every one was too far uphill in every method, so the methods' spread doesn't show this error. VASP repeated three of them in all but RPBE, and was a further 0.05 to 0.36 eV uphill (2% to 13% of the error). In rev-vdW-DF2, 93 differences between them of over 0.3 eV (5.1 on average) were 15% off, and 95% had the right sign. So rev-vdW-DF2 missed our pass mark (0.5 eV and 15%). For 3 that burn two precursors' ligands, the mean absolute error was 5.53 eV (8.9% of the mean size) in rev-vdW-DF2, 4.46 (7.1%) in r²SCAN+rVV10, 5.67 (9.1%) in optB88-vdW and 4.88 (7.8%) in RPBE. So rev-vdW-DF2 missed our pass mark (the same).", "Against 15 barriers of small molecules on Ru, Rh, Ir and NiAl, derived from measurements (three are those of functionals that match molecular beams, one of them RPBE), the mean absolute error was 0.41 eV (46% of the mean size) in rev-vdW-DF2, 0.50 (55%) in r²SCAN+rVV10, 0.35 (39%) in optB88-vdW and 0.16 (18%) in RPBE. On average rev-vdW-DF2 put the 7 from the gas 0.56 eV (77%) too low, the 5 splittings on the surface 0.29 eV (31%) too low and the 3 recombinations 0.28 eV (22%) too high. In rev-vdW-DF2, 29 differences between them of over 0.2 eV (0.87 on average) were 58% off, and 86% had the right sign. So rev-vdW-DF2 missed our pass mark (0.2 eV and 25%, with differences under 50% off and 85% right in sign). RPBE met it. Trends between faces are barely tested. No measured case had a halogen, a precursor or a large ligand, or was on Mo or a silicide.", "Against 9 binding energies of H, O and small molecules on Ru, Rh and Ir, derived from measurements, the mean absolute error was 0.33 eV (29% of the mean size) in rev-vdW-DF2, 0.49 (43%) in r²SCAN+rVV10, 0.33 (29%) in optB88-vdW and 0.29 (25%) in RPBE. In rev-vdW-DF2, all of them were too strong. RPBE's error is mostly that of NH₃ and two alkanes, which it binds too weakly or not at all. In rev-vdW-DF2, 7 differences between them of over 0.2 eV (0.61 on average) were 25% off, and 100% had the right sign. So rev-vdW-DF2 missed our pass mark (0.2 eV and 25%, with differences under 50% off and 85% right in sign). Trends between faces are barely tested. No measured case had a halogen, a precursor or a large ligand, or was on Mo or a compound."], "this_network": {"fragments": 59, "steps": {"with a saddle": 109, "with no saddle on their lowest proposed path": 1, "with an estimated top": 4, "dropped, since a fragment of theirs falls apart by itself": 1, "left out for want of a value": 1}, "layers": 11, "left_out": ["Mo(CH2CHCHCH2)3* + O* → Mo(CH2CHCHCH2)2* + CH2CHCH(CH2)O*"]}, "how_steps_are_given": "Each functional's list is the reaction energy and the barrier (electronic, in eV), and log10 of the rate constant per second at 200, 300 and 400 °C. All are for the bare face, and count from reactants that lie apart, so crowding changes them. A rate is the constant times each reactant's coverage, and a landing's is for one site at its dose's pressure. The bonds and the prefactor are rev-vdW-DF2's, and the prefactor goes with the electronic barrier at 300 °C. The lists of fastest steps rank only scissions, chosen transfers and desorption, and not additions or most other reverse steps, which may be faster.", "cycle": {"simulation": "rev-vdW-DF2's at 375 °C", "outcome": "self-limited growth", "its last cycle's balance for each Mo atom, to two figures, without traces but with side reactions, which an endless supply of gas can make huge": "Mo(CH2CHCHCH2)3(g) + 1.1e+07 O3(g) → Mo(s) + 0.43 CH2CHCHCH2(g) + 10 CO2(g) + 6.9 H2(g) + 1.6e+07 O2(g) + 0.86 H2O(g)", "route": "One closed route along that cycle's net flows, for one unit of Mo. Others run beside it, so its net reaction needn't be the balance. On balance this route takes up no H2.", "net": {"reaction": "Mo(CH2CHCHCH2)3(g) + 8 O3(g) → Mo(s) + 12 CO2(g) + 9 H2(g)", "electronic energy, and free energy at 200, 300 and 400 °C with each gas at 1 bar, in eV": {"rev-vdW-DF2": [-58.83, -67.31, -68.83, -70.35], "r²SCAN+rVV10": [-61.63, -70.11, -71.63, -73.16], "optB88-vdW": [-59.47, -67.95, -69.47, -70.99], "RPBE": [-60.16, -68.64, -70.15, -71.68]}, "agreement": "The functionals agree on the sign at 300 °C, where they differ by up to 2.80 eV, or 4% of its mean size.", "by_other_methods": {"about": "Enthalpy at 298 K, partly from measurement. The gases and the solid's free atoms are in each method, in Gaussians, with rev-vdW-DF2's vibrations. The atoms condense by their elements' measured enthalpies of sublimation (CRC Handbook, 2000), and a compound forms from its elements in rev-vdW-DF2. It has no spin–orbit coupling, whose lowering of a heavy atom would put deposition further downhill. No rate or simulation uses it. Against the tabulated enthalpies of 12 reductions of gaseous halides and oxides by H₂, the mean absolute error was 0.46 eV (20% of the mean size) in ωB97M-V, 0.55 (23%) in ωB97M(2) and 0.35 (15%) in CCSD(T). So ωB97M-V missed our pass mark (0.5 eV and 15%). On the 26 reactions by which the slabs' methods were checked, the mean absolute error was 0.72 eV (21% of the mean size) in ωB97M-V, 0.85 (25%) in ωB97M(2) and 0.32 (9.4%) in CCSD(T). On the 3 that burn ligands, the mean absolute error was 1.68 eV (2.7% of the mean size) in ωB97M-V, 1.68 (2.7%) in ωB97M(2) and 0.32 (2.1%) in CCSD(T) (on the 1 that gave a value). No scored case had Rh or Ir.", "enthalpy_at_25_°C_eV": {"CCSD(T)": -64.69, "ωB97M-V": -66.95, "ωB97M(2)": -66.29}}}, "doses": [{"dose": "Mo(CH2CHCHCH2)3", "sum": "Mo(CH2CHCHCH2)3(g) → Mo(s) + 9 H2(g) + 6 C2*", "steps": [{"step": "Mo(CH2CHCHCH2)3(g) → Mo(CH2CHCHCH2)3*", "rev-vdW-DF2": [-6.94, 0.0, 3.7, 3.7, 3.6], "r²SCAN+rVV10": [-7.72, 0.0, 3.7, 3.7, 3.6], "optB88-vdW": [-6.38, 0.0, 3.7, 3.7, 3.6], "RPBE": [-3.65, 0.0, 3.7, 3.7, 3.6]}, {"step": "Mo(CH2CHCHCH2)3* → Mo(CH2CHCHCH2)2(CH2CHCCH2)* + H*", "rev-vdW-DF2": [-0.38, 0.52, 9.1, 9.9, 10.4], "r²SCAN+rVV10": [-0.42, 0.56, 8.7, 9.5, 10.1], "optB88-vdW": [-0.37, 0.55, 8.8, 9.6, 10.2], "RPBE": [-0.36, 0.55, 8.7, 9.6, 10.2], "bonds_at_the_saddle": "C–H 1.65 Å", "log10_prefactor": 14.4}, {"step": "Mo(CH2CHCHCH2)2(CH2CHCCH2)* → Mo(CH2CHCHCH2)2* + CH2CHCCH2*", "rev-vdW-DF2": [-0.36, 0.3, 10.4, 10.9, 11.2], "r²SCAN+rVV10": [-0.39, 0.3, 10.4, 10.9, 11.2], "optB88-vdW": [-0.43, 0.33, 10.1, 10.6, 11.0], "RPBE": [-0.52, 0.31, 10.3, 10.8, 11.1], "bonds_at_the_saddle": "Mo–C 3.28 Å", "log10_prefactor": 13.5}, {"step": "Mo(CH2CHCHCH2)2* → Mo(CH2CHCHCH2)(CH2CHCCH2)* + H*", "rev-vdW-DF2": [-0.32, 0.59, 8.1, 9.0, 9.6], "r²SCAN+rVV10": [-0.41, 0.62, 7.7, 8.7, 9.4], "optB88-vdW": [-0.28, 0.63, 7.7, 8.6, 9.3], "RPBE": [-0.23, 0.64, 7.5, 8.5, 9.2], "bonds_at_the_saddle": "C–H 1.67 Å", "log10_prefactor": 14.1}, {"step": "Mo(CH2CHCHCH2)(CH2CHCCH2)* → Mo(CH2CHCHCH2)* + CH2CHCCH2*", "rev-vdW-DF2": [-0.36, 0.72, 5.9, 7.2, 8.2], "r²SCAN+rVV10": [-0.39, 0.86, 4.4, 6.0, 7.2], "optB88-vdW": [-0.34, 0.63, 6.8, 8.0, 8.9], "RPBE": [-0.48, 0.67, 6.5, 7.7, 8.6], "bonds_at_the_saddle": "Mo–C 2.54 Å", "log10_prefactor": 13.6}, {"step": "CH2CHCCH2* → CH2CHCCH* + H*", "times": "3", "rev-vdW-DF2": [-0.73, 0.28, 11.3, 11.6, 11.9], "r²SCAN+rVV10": [-0.81, 0.28, 11.3, 11.6, 11.9], "optB88-vdW": [-0.67, 0.34, 10.6, 11.1, 11.5], "RPBE": [-0.69, 0.31, 11.0, 11.4, 11.7], "bonds_at_the_saddle": "C–H 1.49 Å", "log10_prefactor": 14.1}, {"step": "CH2CHCCH* → CHCHCCH* + H*", "times": "3", "rev-vdW-DF2": [-0.33, 0.51, 9.1, 9.9, 10.4], "r²SCAN+rVV10": [-0.38, 0.54, 8.8, 9.6, 10.2], "optB88-vdW": [-0.33, 0.54, 8.7, 9.5, 10.1], "RPBE": [-0.28, 0.55, 8.7, 9.5, 10.1], "bonds_at_the_saddle": "C–H 1.61 Å", "log10_prefactor": 14.3}, {"step": "CHCHCCH* → C2H2* + CHC*", "times": "3", "rev-vdW-DF2": [-0.95, 0.41, 8.9, 9.6, 10.1], "r²SCAN+rVV10": [-1.09, 0.4, 9.0, 9.7, 10.2], "optB88-vdW": [-0.95, 0.46, 8.4, 9.2, 9.8], "RPBE": [-0.97, 0.46, 8.4, 9.2, 9.8], "bonds_at_the_saddle": "C–C 1.85 Å", "log10_prefactor": 13.2}, {"step": "C2H2* → CHC* + H*", "times": "3", "rev-vdW-DF2": [-0.03, 1.07, 3.5, 5.3, 6.5], "r²SCAN+rVV10": [-0.08, 1.12, 3.0, 4.8, 6.1], "optB88-vdW": [-0.01, 1.1, 3.2, 5.0, 6.3], "RPBE": [0.01, 1.12, 3.0, 4.9, 6.2], "bonds_at_the_saddle": "C–H 1.69 Å", "log10_prefactor": 14.7}, {"step": "CHC* → C2* + H*", "times": "6", "rev-vdW-DF2": [-0.15, 1.0, 3.8, 5.5, 6.6], "r²SCAN+rVV10": [-0.21, 1.02, 3.6, 5.3, 6.5], "optB88-vdW": [-0.14, 1.05, 3.3, 5.1, 6.3], "RPBE": [-0.1, 1.05, 3.3, 5.0, 6.3], "bonds_at_the_saddle": "C–H 1.39 Å", "log10_prefactor": 14.3}, {"step": "2 H* → H2*, with no saddle by assumption", "times": "9", "note": "Many starts of H2* fell apart as they relaxed on the learned potential PET-MAD, so the simulation lets it split and rejoin with no saddle, beside any path that has one. DFT didn't test that.", "reaction_energy_eV": {"rev-vdW-DF2": 1.01, "r²SCAN+rVV10": 1.13, "optB88-vdW": 0.99, "RPBE": 0.95}}, {"step": "H2* → H2(g)", "times": "9", "rev-vdW-DF2": [0.4, 0.4, 10.5, 11.1, 11.6], "r²SCAN+rVV10": [0.49, 0.49, 9.5, 10.3, 10.9], "optB88-vdW": [0.35, 0.35, 11.0, 11.6, 11.9], "RPBE": [0.21, 0.21, 12.6, 12.8, 13.0], "log10_prefactor": 14.7}, {"step": "MoO(CH2CHCHCH2)* → MoO* + CH2CHCHCH2*", "rev-vdW-DF2": [0.51, 1.0, 2.9, 4.8, 6.1], "r²SCAN+rVV10": [0.53, 1.05, 2.3, 4.3, 5.7], "optB88-vdW": [0.48, 0.94, 3.5, 5.3, 6.5], "RPBE": [0.4, 0.87, 4.3, 5.9, 7.1], "bonds_at_the_saddle": "Mo–C 3.02 Å", "log10_prefactor": 13.6}, {"step": "CH2CHCHCH2* → CH2CHCCH2* + H*", "rev-vdW-DF2": [-0.56, 0.35, 10.6, 11.1, 11.4], "r²SCAN+rVV10": [-0.62, 0.37, 10.4, 10.9, 11.3], "optB88-vdW": [-0.55, 0.38, 10.3, 10.8, 11.2], "RPBE": [-0.54, 0.38, 10.3, 10.8, 11.2], "bonds_at_the_saddle": "C–H 1.64 Å", "log10_prefactor": 14.2}, {"step": "MoO* → Mo(s) + O*, as at a kink, with no saddle by assumption", "reaction_energy_eV": {"rev-vdW-DF2": -1.58, "r²SCAN+rVV10": -1.63, "optB88-vdW": -1.51, "RPBE": -1.52}}, {"step": "Mo(CH2CHCHCH2)* + O* → MoO(CH2CHCHCH2)*", "note": "Its lowest proposed path had no saddle. Any further barrier is the height of a pose on that path over the lowest one.", "rev-vdW-DF2": [0.01, 0.72, 5.6, 7.1, 8.1], "r²SCAN+rVV10": [-0.03, 0.72, 5.7, 7.1, 8.2], "optB88-vdW": [0.03, 0.7, 5.8, 7.3, 8.3], "RPBE": [0.13, 0.74, 5.5, 7.0, 8.0], "log10_prefactor": 13.5}]}, {"dose": "O3", "sum": "8 O3(g) + 6 C2* → 12 CO2(g)", "steps": [{"step": "O3(g) → 3 O*", "times": "8", "note": "No minimum was found for O3*, whose pieces stand for it.", "rev-vdW-DF2": [-14.06, 0.0, 5.1, 5.0, 5.0], "r²SCAN+rVV10": [-15.0, 0.0, 5.1, 5.0, 5.0], "optB88-vdW": [-14.25, 0.0, 5.1, 5.0, 5.0], "RPBE": [-12.78, 0.0, 5.1, 5.0, 5.0]}, {"step": "C2* + O* → CCO*", "times": "6", "rev-vdW-DF2": [2.17, 2.7, -15.2, -10.2, -6.7], "r²SCAN+rVV10": [2.36, 2.87, -17.0, -11.7, -8.0], "optB88-vdW": [2.22, 2.74, -15.7, -10.6, -7.0], "RPBE": [1.98, 2.7, -15.2, -10.2, -6.7], "bonds_at_the_saddle": "C–O 1.58 Å", "log10_prefactor": 13.5}, {"step": "CCO* → CO* + C*", "times": "6", "rev-vdW-DF2": [-0.3, 0.84, 4.9, 6.4, 7.5], "r²SCAN+rVV10": [-0.37, 0.89, 4.4, 6.1, 7.2], "optB88-vdW": [-0.3, 0.79, 5.4, 6.9, 7.9], "RPBE": [-0.23, 0.64, 7.0, 8.2, 9.1], "bonds_at_the_saddle": "C–C 1.78 Å", "log10_prefactor": 13.9}, {"step": "C* + O* → CO*", "times": "6", "rev-vdW-DF2": [1.73, 2.56, -13.8, -9.0, -5.7], "r²SCAN+rVV10": [1.88, 2.79, -16.1, -11.0, -7.4], "optB88-vdW": [1.71, 2.54, -13.5, -8.8, -5.5], "RPBE": [1.4, 2.42, -12.3, -7.8, -4.7], "bonds_at_the_saddle": "C–O 1.88 Å", "log10_prefactor": 13.5}, {"step": "CO* + O* → CO2*", "times": "12", "rev-vdW-DF2": [1.47, 1.74, -5.9, -2.7, -0.4], "r²SCAN+rVV10": [1.56, 1.86, -7.2, -3.8, -1.3], "optB88-vdW": [1.51, 1.76, -6.1, -2.8, -0.5], "RPBE": [1.58, 1.77, -6.2, -2.9, -0.6], "bonds_at_the_saddle": "C–O 1.66 Å", "log10_prefactor": 12.6}, {"step": "CO2* → CO2(g)", "times": "12", "rev-vdW-DF2": [1.55, 1.55, 0.1, 3.0, 5.0], "r²SCAN+rVV10": [1.77, 1.77, -2.2, 1.0, 3.3], "optB88-vdW": [1.54, 1.54, 0.2, 3.1, 5.1], "RPBE": [0.58, 0.58, 10.5, 11.6, 12.3], "log10_prefactor": 16.7}]}]}, "competing_reactions": {"fastest_steps_of_each_reactant_and_ligand": {"Mo(CH2CHCHCH2)3*": [{"step": "Mo(CH2CHCHCH2)3* → Mo(CH2CHCHCH2)2(CH2CHCCH2)* + H*", "values": "as above"}, {"step": "Mo(CH2CHCHCH2)3* → Mo(CH2CHCHCH2)2* + CH2CHCHCH2*", "rev-vdW-DF2": [-0.17, 0.88, 4.5, 6.1, 7.3], "r²SCAN+rVV10": [-0.2, 0.94, 3.8, 5.6, 6.8], "optB88-vdW": [-0.26, 0.84, 4.9, 6.5, 7.6], "RPBE": [-0.35, 0.78, 5.6, 7.0, 8.0], "bonds_at_the_saddle": "Mo–C 3.18 Å", "log10_prefactor": 13.9}, {"step": "Mo(CH2CHCHCH2)3* + O* → Mo(CH2CHCHCH2)2(CH2CHCCH2)* + OH*", "rev-vdW-DF2": [0.74, 2.7, -14.9, -10.0, -6.6], "r²SCAN+rVV10": [0.75, 2.81, -16.1, -11.0, -7.4], "optB88-vdW": [0.75, 2.71, -15.0, -10.1, -6.7], "RPBE": [0.75, 2.73, -15.2, -10.3, -6.8], "bonds_at_the_saddle": "C–H 1.53 Å, H–O 1.17 Å", "log10_prefactor": 13.7}, {"step": "Mo(CH2CHCHCH2)3* → Mo(CH2CHCHCH2)3(g)", "rev-vdW-DF2": [6.94, 6.94, -58.4, -44.8, -35.3], "r²SCAN+rVV10": [7.72, 7.72, -66.8, -51.7, -41.1], "optB88-vdW": [6.38, 6.38, -52.4, -39.8, -31.0], "RPBE": [3.65, 3.65, -23.3, -15.8, -10.6], "log10_prefactor": 16.2}], "H2*": [{"step": "H2* → 2 H*", "rev-vdW-DF2": [-1.01, 0.07, 12.9, 12.9, 13.0], "r²SCAN+rVV10": [-1.13, 0.05, 13.0, 13.1, 13.1], "optB88-vdW": [-0.99, 0.09, 12.7, 12.8, 12.8], "RPBE": [-0.95, 0.07, 12.9, 12.9, 12.9], "bonds_at_the_saddle": "H–H 1.02 Å", "log10_prefactor": 13.5}, {"step": "H2* → H2(g)", "values": "as above"}], "CH2CHCHCH2*": [{"step": "CH2CHCHCH2* → CH2CHCCH2* + H*", "values": "as above"}, {"step": "CH2CHCHCH2* + O* → CH2CHCCH2* + OH*", "rev-vdW-DF2": [0.56, 1.38, -0.5, 1.9, 3.6], "r²SCAN+rVV10": [0.55, 1.47, -1.5, 1.0, 2.9], "optB88-vdW": [0.57, 1.43, -1.1, 1.4, 3.2], "RPBE": [0.57, 1.42, -1.0, 1.5, 3.2], "bonds_at_the_saddle": "C–H 1.59 Å, H–O 1.28 Å", "log10_prefactor": 14.0}, {"step": "CH2CHCHCH2* → CH2CHCHCH2(g)", "rev-vdW-DF2": [2.9, 2.9, -13.1, -7.6, -3.7], "r²SCAN+rVV10": [3.27, 3.27, -17.0, -10.8, -6.5], "optB88-vdW": [2.67, 2.67, -10.7, -5.6, -2.0], "RPBE": [1.49, 1.49, 1.9, 4.8, 6.8], "log10_prefactor": 17.9}]}, "the_precursor_alone": {"about": "One dose and purge of the precursor on the clean face at 400 °C, in rev-vdW-DF2's simulation.", "gases_given_off_less_taken_up_per_nm2": {"H2(g)": 11, "Mo(CH2CHCHCH2)3(g)": -1.2, "CH2CHCHCH2(g)": 0.034}, "left_on_each_nm2": {"C2*": 6.7, "C*": 0.86}, "one_of_its_routes": "Mo(CH2CHCHCH2)3(g) → Mo(s) + 9 H2(g) + 6 C2*", "steps": [{"step": "Mo(CH2CHCHCH2)3(g) → Mo(CH2CHCHCH2)3*", "values": "as above"}, {"step": "Mo(CH2CHCHCH2)3* → Mo(CH2CHCHCH2)2(CH2CHCCH2)* + H*", "values": "as above"}, {"step": "Mo(CH2CHCHCH2)2(CH2CHCCH2)* → Mo(CH2CHCHCH2)2* + CH2CHCCH2*", "values": "as above"}, {"step": "Mo(CH2CHCHCH2)2* → Mo(CH2CHCHCH2)(CH2CHCCH2)* + H*", "values": "as above"}, {"step": "Mo(CH2CHCHCH2)(CH2CHCCH2)* → Mo(CH2CHCHCH2)* + CH2CHCCH2*", "values": "as above"}, {"step": "Mo(CH2CHCHCH2)* → Mo* + CH2CHCHCH2*", "rev-vdW-DF2": [0.05, 0.66, 5.9, 7.2, 8.2], "r²SCAN+rVV10": [0.04, 0.72, 5.4, 6.8, 7.8], "optB88-vdW": [0.04, 0.56, 7.0, 8.1, 8.9], "RPBE": [0.0, 0.56, 7.0, 8.2, 9.0], "bonds_at_the_saddle": "Mo–C 2.94 Å", "log10_prefactor": 13.1}, {"step": "CH2CHCHCH2* → CH2CHCCH2* + H*", "values": "as above"}, {"step": "CH2CHCCH2* → CH2CHCCH* + H*", "times": "3", "values": "as above"}, {"step": "CH2CHCCH* → CHCHCCH* + H*", "times": "3", "values": "as above"}, {"step": "CHCHCCH* → C2H2* + CHC*", "times": "3", "values": "as above"}, {"step": "C2H2* → CHC* + H*", "times": "3", "values": "as above"}, {"step": "CHC* → C2* + H*", "times": "6", "values": "as above"}, {"step": "2 H* → H2*, with no saddle by assumption", "times": "9", "values": "as above"}, {"step": "H2* → H2(g)", "times": "9", "values": "as above"}, {"step": "Mo* → Mo(s)", "reaction_energy_eV": {"rev-vdW-DF2": -1.12, "r²SCAN+rVV10": -1.18, "optB88-vdW": -1.03, "RPBE": -0.99}}]}, "by_thermodynamics": {"about": "Each reactant's most favourable overall reaction by itself or with the film, whatever its rate, among the calculated solids and this network's gases, by rev-vdW-DF2's free energy at 300 °C.", "Mo(CH2CHCHCH2)3": {"reaction": "23 Mo(s) + Mo(CH2CHCHCH2)3(g) → 12 Mo2C(s) + 9 H2(g)", "electronic energy, and free energy at 200, 300 and 400 °C with each gas at 1 bar, in eV": {"rev-vdW-DF2": [-8.27, -14.92, -15.85, -16.83], "r²SCAN+rVV10": [-6.87, -13.52, -14.46, -15.43], "optB88-vdW": [-7.61, -14.26, -15.19, -16.16], "RPBE": [-5.24, -11.89, -12.82, -13.8]}, "agreement": "The functionals agree on the sign at 300 °C, where they differ by up to 3.03 eV, or 21% of its mean size."}, "O3": {"reaction": "3/2 Mo(s) + O3(g) → 3/2 MoO2(s)", "electronic energy, and free energy at 200, 300 and 400 °C with each gas at 1 bar, in eV": {"rev-vdW-DF2": [-10.72, -9.65, -9.43, -9.23], "r²SCAN+rVV10": [-11.53, -10.45, -10.24, -10.03], "optB88-vdW": [-11.21, -10.13, -9.92, -9.71], "RPBE": [-9.26, -8.18, -7.97, -7.76]}, "agreement": "The functionals agree on the sign at 300 °C, where they differ by up to 2.27 eV, or 24% of its mean size."}, "H2": "none"}, "decomposition_in_the_gas": {"method": "Single points in Gaussian bases in our DFT code, on PBE0-D3(BJ) structures, for the single steps that a search with the learned potential OrbMol-v2 found likeliest. Saddles have transition-state theory's rates, and bonds that break without one a ceiling, from rejoining at every collision. The rates are for 10 Pa of the vapour in 100 Pa of N2, and are forward ones alone, so less is lost where the products rejoin. Surfaces, chains and routes of several steps aren't counted, and can be far faster. Against 5 measured rates of silanes' and aluminium alkyls' eliminations at high pressure, the rates were off by a mean factor of 18.1 in ωB97M-V, 19.8 in PBE0-D3(BJ) and 86.0 in r²SCAN-D4. As free-energy barriers, in ωB97M-V, 8 differences between them of over 0.2 eV (0.68 on average) were 29% off, and 100% had the right sign. So ωB97M-V missed our pass mark (tenfold, with differences under 50% off and 85% right in sign). No transition metal's rate was checked, nor the slowing at low pressure. These rates aren't in the simulation.", "Mo(CH2CHCHCH2)3": {"fastest_at_400_°C": "Mo(CH2CHCHCH2)3 → Mo(CH2CHCHCH2)2 + CH2CHCHCH2", "doubts": ["Some of these results are doubtful; see the notes after them."], "log10 of a ceiling on the calculated channels' forward rate per second at 200, 300 and 400 °C": {"ωB97M-V": [4.3, 6.0, 6.5], "PBE0-D3(BJ)": [4.0, 5.9, 6.5], "r²SCAN-D4": [4.0, 5.9, 6.5], "ωB97M(2)": [-1.0, 2.9, 5.4], "CCSD(T)": [1.0, 4.5, 6.1]}, "notes_on_the_results": {"doubts": ["The fastest channel, Mo(CH2CHCHCH2)3 → Mo(CH2CHCHCH2)2 + CH2CHCHCH2, needs a change of spin, so its real rate may be lower by many powers of ten.", "ωB97M-V's energy of Mo(CH2CHCHCH2)3 → Mo(CH2CHCHCH2)2 + CH2CHCHCH2 is 32 kJ/mol below CCSD(T)'s 198 (both electronic), so the main value is unsure.", "The energy of Mo(CH2CHCHCH2)3 → Mo(CH2CHCHCH2)2 + CH2CHCHCH2 by ωB97M(2) lies 47 kJ/mol outside the other functionals' 165 to 169 (all electronic). Either side may be wrong."]}}, "O3": {"fastest_at_400_°C": "O3 → O2 + O", "log10 of a ceiling on the calculated channels' forward rate per second at 200, 300 and 400 °C": {"ωB97M-V": [0.5, 1.8, 2.7], "PBE0-D3(BJ)": [0.5, 1.8, 2.7], "r²SCAN-D4": [-1.4, 0.2, 1.4], "ωB97M(2)": [0.3, 1.6, 2.5], "CCSD(T)": [-1.6, 0.1, 1.3]}}, "H2": {"fastest_at_400_°C": "H2 → 2 H", "log10 of a ceiling on the calculated channels' forward rate per second at 200, 300 and 400 °C": {"ωB97M-V": [-39.8, -31.6, -25.8], "PBE0-D3(BJ)": [-38.0, -30.1, -24.5], "r²SCAN-D4": [-39.4, -31.3, -25.6], "ωB97M(2)": [-39.8, -31.6, -25.8], "CCSD(T)": [-40.2, -31.9, -26.1]}}}}, "simulated_growth": {"about": "Simulated every 25 °C. Growth is the metal's atoms a nm² in the last cycle, and counts from 0.15. It's unlimited, as in chemical vapour deposition, if it's over 30 or if a dose of the precursor by itself still deposits over a quarter as much after 200 to 1,900 s of it, on the shared steps, which lack any traps or routes that this cycle's add. That deposit may then still be changing, by tenfold or more. What one reactant deposits otherwise is named at about that share, and etching is a net loss of the metal. Such rates assume an endless supply of gas. Self-limited growth needn't be saturated, since the cycle may clear the residues that stop a reactant by itself. A window is where growth is self-limited, the metal's share of the deposit is within 9 at.% of the film's, the precursor doesn't go on depositing with its residues, and no foreign solid is named. One is named only if it's favoured at the end of every dose (in unlimited growth, of the precursor's), among the elements and the incomplete set of compounds, nearly all binary, that were calculated. The face also has to hold over one atom a nm² of each of its foreign elements, even if only in whole ligands, so a solid may be favoured within a window too. Of several, the one that gains most for each of its atoms is named, though another may be more stable. Wherever growth passed those tests as self-limited, up to five cycles were also run with the precursor's dose 100 times as long, and likewise with that of any co-reactant with Al or Zn. The precursor's part of a deposit is its metal, and that co-reactant's is all the rest. Unless that part was then under 4.5 atoms a nm², or under 7.5 times the usual growth, whole runs followed with the dose 10 and 100 times as long, and one that swings gives its mean. A rise from one length to the next is steep if each usual dose's length adds over 0.15 atoms a nm², and over a quarter of the usual growth. Growth doesn't count as self-limited where that part passes 45 atoms a nm² (80 for the precursor on a metal, with a co-reactant of Si or B, or with one of Al or Zn where the precursor alone deposits under 0.15) with or after a steep rise, even if it then levels off. Where the hundredfold dose gave under 45, but over 13.5 and over 22.5 times the usual growth, a dose 1,000 times as long was run too, which counts only if its own rise is steep. All those runs start from the clean face, which a longer dose can poison sooner, so a rise can be missed. The amounts are given up to 400 °C, and not for the further runs. All four functionals put every checked deposition from a halide, a carbonyl or RuO4 too far uphill, by about half of its enthalpy's mean size, so a lack of growth, or etching, may be false even where they agree.", "doubt": "As the precursor lands, a ligand already lets go of much of its hold on the metal, so its binding includes that, and its first barriers aren't those of the whole molecule. Whether a search finds such a form is partly chance, and can make similar precursors' binding differ by over 2 eV. The precursor's carbon has no sink in the model's main runs, so any that stays shuts the face, and limits the growth by assumption. A lack of deposition by the precursor alone, or a window's upper end, is therefore no sign that it's stable. In the other limit, if its carbon can also become graphite with no barrier, which may be too easy, the precursor alone first goes on depositing at 125 °C in rev-vdW-DF2. Only bare C atoms and chains become graphite, so any other fragments can jam the face, and delay that by over 100 K. Near or below the simulated amounts of O*, DFT's layers rebuild the face or react, so their saturation is unsure, and a real face may go on reacting. Whether rev-vdW-DF2 has a window rests on which adsorbates are assumed to crowd each other.", "rev-vdW-DF2": {"outcomes": {"50 to 250 °C": "no growth of Mo, with solid MoO2 favoured", "275 to 325 °C": "self-limited growth, with solid MoO2 favoured", "350 to 650 °C": "self-limited growth"}, "°C": [100, 150, 200, 250, 300, 350, 400], "Mo in a cycle": [0, 0, 0, 0, 1.1, 1.6, 1.3], "Mo from the precursor alone, with no sink for its carbon": [0.028, 0, 0, 0, 0, 0, 0], "Mo from the precursor alone, if its residues can form solids, and its carbon graphite, with no barrier": [0.13, 3.5, 5.6, 1800, 140000, 130000, 130000], "still_changing_in_the_last_cycle": "275 to 300 °C", "earlier_cycles_that_did_grow_where_the_last_doesn't,_if_ten_or_more": {"250 °C": 20}, "C left in broken ligands by its first dose": [9.1, 14, 14, 14, 14, 14, 14], "at_250_°C_where_the_cycles_give_no_growth": {"left_on_each_nm2": {"O*": 14, "MoO(CH2CHCHCH2)*": 2.2}}}, "r²SCAN+rVV10": {"outcomes": {"50 to 275 °C": "no growth of Mo, with solid MoO2 favoured", "300 to 375 °C": "self-limited growth, with solid MoO2 favoured", "400 to 650 °C": "self-limited growth"}, "°C": [100, 150, 200, 250, 300, 350, 400], "Mo in a cycle": [0, 0, 0, 0, 0.49, 1.6, 1.4], "Mo from the precursor alone, with no sink for its carbon": [0, 0, 0, 0, 0, 0, 0], "Mo from the precursor alone, if its residues can form solids, and its carbon graphite, with no barrier": [0, 3.4, 3.5, 8.1, 1800, 130000, 130000], "still_changing_in_the_last_cycle": "275 to 325 °C", "earlier_cycles_that_did_grow_where_the_last_doesn't,_if_ten_or_more": {"275 °C": 71}, "C left in broken ligands by its first dose": [8.7, 11, 14, 14, 14, 14, 14], "at_275_°C_where_the_cycles_give_no_growth": {"left_on_each_nm2": {"O*": 14, "MoO(CH2CHCHCH2)*": 2.2, "H*": 0.57}, "most_limiting_step": "The face is still slowly filling with C, of which the doses remove less than they bring."}}, "optB88-vdW": {"outcomes": {"50 to 300 °C": "no growth of Mo, with solid MoO2 favoured", "325 to 350 °C": "self-limited growth, with solid MoO2 favoured", "375 to 650 °C": "self-limited growth"}, "°C": [100, 150, 200, 250, 300, 350, 400], "Mo in a cycle": [0, 0, 0, 0, 0, 1.7, 1.6], "Mo from the precursor alone, with no sink for its carbon": [0, 0, 0, 0, 0, 0, 0], "Mo from the precursor alone, if its residues can form solids, and its carbon graphite, with no barrier": [2.7, 3.7, 780, 15000, 120000, 130000, 130000], "earlier_cycles_that_did_grow_where_the_last_doesn't,_if_ten_or_more": {"300 °C": 10}, "C left in broken ligands by its first dose": [14, 14, 14, 14, 14, 14, 14], "at_300_°C_where_the_cycles_give_no_growth": {"left_on_each_nm2": {"O*": 14, "MoO(CH2CHCHCH2)*": 2.2}}}, "RPBE": {"outcomes": {"50 to 225 °C": "no growth of Mo, with solid Mo4O11 favoured", "250 to 275 °C": "self-limited growth, with solid Mo4O11 favoured", "300 to 650 °C": "self-limited growth"}, "°C": [100, 150, 200, 250, 300, 350, 400], "Mo in a cycle": [0, 0, 0, 0.44, 1.5, 1.5, 1.5], "Mo from the precursor alone, with no sink for its carbon": [0, 0, 0, 0, 0, 0, 0], "Mo from the precursor alone, if its residues can form solids, and its carbon graphite, with no barrier": [4.9, 120, 2100, 20000, 110000, 130000, 130000], "still_changing_in_the_last_cycle": "225 to 275 °C", "earlier_cycles_that_did_grow_where_the_last_doesn't,_if_ten_or_more": {"125 °C": 12, "150 °C": 28, "175 °C": 36, "200 °C": 60, "225 °C": 84}, "C left in broken ligands by its first dose": [12, 12, 12, 12, 12, 12, 12], "at_225_°C_where_the_cycles_give_no_growth": {"left_on_each_nm2": {"O*": 14, "MoO(CH2CHCHCH2)*": 2.2}, "most_limiting_step": "The face is still slowly filling with C, of which the doses remove less than they bring."}}, "rev-vdW-DF2, if every adsorbate crowds every other": {"50 to 125 °C": "no growth of Mo, with solid C favoured", "150 to 650 °C": "no growth of Mo, with solid MoO2 favoured"}}, "one_simulated_cycle": {"about": "Cycle 3 of rev-vdW-DF2's simulation at 375 °C, on each nm². Only the largest amounts are given.", "doses": [{"dose": "Mo(CH2CHCHCH2)3", "gases_given_off_less_taken_up": {"H2(g)": 11, "Mo(CH2CHCHCH2)3(g)": -1.4, "CH2CHCHCH2(g)": 0.59, "CO(g)": 0.035}, "left_after_its_purge": {"O*": 14, "C2*": 6.7, "C*": 0.78}}, {"dose": "O3", "gases_given_off_less_taken_up": {"O2(g)": 22000000, "O3(g)": -15000000, "CO2(g)": 14, "CO(g)": 0.0054}, "left_after_its_purge": {"O*": 16}}, {"dose": "H2", "gases_given_off_less_taken_up": {"H2(g)": -1.2, "H2O(g)": 1.2}, "left_after_its_purge": {"O*": 14}}]}, "simulated_window_up_to_400_°C": {"rev-vdW-DF2": "350 to 400 °C", "r²SCAN+rVV10": "400 °C", "optB88-vdW": "375 to 400 °C", "RPBE": "300 to 400 °C", "agreement": "All have one, and share 400 °C.", "rev-vdW-DF2, if every adsorbate crowds every other": "none", "rev-vdW-DF2, if the steps whose tops weren't found have no barrier": "350 to 400 °C", "what the precursor's own deposition leaves of each window if its carbon can also become graphite with no barrier": {"rev-vdW-DF2": "none", "r²SCAN+rVV10": "none", "optB88-vdW": "none", "RPBE": "none"}, "caveat": "Within rev-vdW-DF2's window, a long dose of the precursor by itself favours solid C. It might go on decomposing on that solid, which the model can't show, so a real window may end far lower.", "solids_within_a_cycle": "At 375 °C rev-vdW-DF2 favours solid C after Mo(CH2CHCHCH2)3, by 0.57 eV an atom; and MoO2 after O3, by 1.67 eV an atom; and MoO2 after H2, by 0.14 eV an atom. The model keeps such atoms on top, for another dose to remove, so a real film may be less pure, or that solid.", "self-limited growth, without the window's other conditions": {"rev-vdW-DF2": "275 to 400 °C", "r²SCAN+rVV10": "300 to 400 °C", "optB88-vdW": "325 to 400 °C", "RPBE": "250 to 400 °C"}}}